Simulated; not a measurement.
{"formula": "Fe5Co", "space_group": "P2/m", "property": "electric field gradients and quadrupole couplings", "method": {"name": "r²SCAN", "program": "dft", "known_error": "In our tests on 74 crystals, none a known magnet or with a U, 83 quadrupole couplings lay typically 10% from the measured ones, but small ones can be far off, and in four salts with nearly degenerate d orbitals Fe's Mössbauer splittings were mostly 1.6 to 3 times too large."}, "notes": ["The gradients are for atoms at rest. Vzz is the tensor's principal value of largest size. A coupling is the size of eQVzz/h, for the isotope's tabulated quadrupole moment Q (Stone, IAEA, INDC(NDS)-0833, 2021). A site's number counts its element's sites in the structure's order.", "The gradients are those of the magnetic state, whose order, uneven filling of the orbitals or slight distortion can give a site a gradient or an asymmetry that the structure's symmetry forbids. Where it makes a site's atoms differ, the largest is given. An NQR line leaves out the hyperfine field of that order, which would split it.", "The remaining notes are on the crystal's structure and ground state.", "r²SCAN puts the magnetic metals Cr, Fe and Co too low in energy beside many of their compounds, so one that has been made can seem unstable, most of all where that element is among its competing phases.", "r²SCAN can give a metal moments that are too large, or that the real one lacks, and can choose the wrong order."], "caution": "Some of these results are doubtful; see the notes after them.", "structure": {"cell": {"a": 2.48, "b": 4.02, "c": 6.953, "beta": 90.43}, "sites": [["Fe", "1a", 0, 0, 0], ["Fe", "2m", 0.3212, 0, 0.3351], ["Fe", "2n", 0.3297, 0.5, 0.8315], ["Co", "1f", 0, 0.5, 0.5]], "relaxed_in": "r²SCAN", "starting_structure": "a calculated one from the Alexandria database"}, "values": {"sites": {"Fe1": {"Vzz_1e21_V_per_m2": 0.4, "asymmetry": 0.96}, "Fe2": {"Vzz_1e21_V_per_m2": -1.28, "asymmetry": 0.89}, "Fe3": {"Vzz_1e21_V_per_m2": -0.87, "asymmetry": 0.84}, "Co": {"Vzz_1e21_V_per_m2": 2.21, "asymmetry": 0.13, "Vzz_axis": "along a (towards a neighbouring Co)", "isotope": "59Co", "quadrupole_coupling_size_MHz": 22.5, "highest_NQR_line_MHz": 4.81}}}, "ground_state": {"method": "r²SCAN", "program": "dft", "energy_above_hull_meV_per_atom": 22, "magnetic_order": "ferromagnetic"}, "notes_on_the_results": {"notes": ["By Löwdin's projections, Co's d orbitals hold 7.74 electrons, and dxy + dx²−y² − (dxz + dyz)/2 − dz² is +0.06, with z along the axis of Vzz. These counts move charge from anions to cations, so they compare only between sites with like neighbours, and to about 0.03 electron. A positive imbalance makes Vzz more positive, but uneven p orbitals, which aren't counted, often outweigh it.", "At Fe1, Fe2 and Fe3, a coarser mesh of k-points may change the gradient by up to a quarter, or by 0.04 × 10²¹ V/m² where it is small.", "Where the asymmetry is near 1, Vzz's sign and axis say little.", "The remaining notes are on the crystal's structure and ground state.", "Another structure of this formula, one from Alexandria in space group Cmmm, lies 17 meV per atom below the crystal."]}, "run_times": {"this_property": ["r²SCAN single point with electric field gradients, 2 runs (6 atoms, spin-polarised): 71 s (2,600 k-points) and 2.5 min (5,440 k-points) on 16 vCPUs (AMD EPYC).", "r²SCAN single point (6 atoms, 1,260 k-points, spin-polarised): 45 s on 16 vCPUs (AMD EPYC).", "Together these used 71 vCPU-minutes."]}}